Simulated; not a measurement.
{"material": "amorphous SiO₂/largely crystalline HfO₂ with an oxide layer of 50% Gd and 50% Sm, at 3.6×10¹⁴ cations/cm²", "family": "thinner and thicker dipole layers between amorphous silica and largely crystalline hafnia", "design": {"dopant": "Sm", "codopant": "Gd", "share": 50, "cations": 4}, "added_cations_1e14_per_cm2": {"Gd": 1.81, "Sm": 1.81}, "method": "Learned potentials made this structure. NEP89 quenched the two films, and PET-MAD relaxed them, and then, with every mass set to 25 u, melted the middle of the stack at 5000 K, held it at 3200 K for 4.5 ps, cooled it to 1400 K in 9 ps and then to 100 K, and relaxed it. r²SCAN in VASP at 420 eV (PAW, Γ point, dipole correction) then relaxed it for up to 12 steps, towards 0.12 eV/Å. Atoms tagged 0 stayed where the potentials put them, and those tagged 2 moved as one body. A threshold shift is the vacuum step of a blank, which is the same stack with a layer of HfO₂, less this stack's. The learned potential is poor for open 4f shells, so it melted Y in place of Gd, and only the DFT relaxation tells the two apart. There Gd is trivalent, with its 4f electrons held in the core, so their levels are left out of the gap. The learned potential is poor for open 4f shells, so it melted Y in place of Sm, and only the DFT relaxation tells the two apart. There Sm is trivalent, with its 4f electrons held in the core, so their levels are left out of the gap. Our DFT code has no PAW file of Eu, Gd or Yb with 4f in the core, so VASP calculated these cells. The undoped ones are our DFT code's. The blank's layer has as many cations as this one. What HSE06 adds to the blank is taken from a blank with eight. No cell was tested for whether bonds still join the silica to the hafnia.", "check_against_measurements": "At this dose the method failed its check. With La, Al and Y, mean shifts from the blank were 0.165 V off, where predicting no shift gives 0.166, though the three came out in the measured order. From the stack with no layer, which wasn't the check's zero, they were 0.05 V off. The measured values were interpolated or scaled from other doses, and the other elements and quantities are unchecked at this one. Measured with Gd alone, in other stacks: about −0.35 V from a cap of unknown dose, though +0.11 V without the gate's silicon overlayer (Caraveo-Frescas et al., Applied Physics Letters, 2012). No measured shift was compared for Sm.", "limits": "There is no silicon channel, gate metal or fixed charge, and the layer was put at the interface by hand. The potentials have no explicit long-range electrostatics. PET-MAD's energies favour large dipoles more than r²SCAN's do, so it probably exaggerates differences between layers. The slab's free faces can set its gap. The melt's height is fixed by an assumed volume for each oxide, which the added thickness mostly repeats.", "note": "This is one small glass. Its step scatters from glass to glass by 0.6 to 1.2 V, depending on the layer, so only the mean of many is a prediction. A state's shares are of its weight inside VASP's PAW spheres, and another division would give other shares.", "caution": "Some of these results are doubtful; see the notes after them.", "zero_of_the_shifts": "The blank only adds HfO₂ to HfO₂, which should shift nothing, yet its vacuum step lies 0.21 ± 0.05 V from that of the stack with no layer, for an unknown cause. So the zero of these shifts is unsure by about that much, and those from the blank were mostly more negative than the measured ones.", "threshold_shift_of_all_cells_V": {"mean": -0.301, "standard_error": 0.076, "cells": 128, "mean_from_the_stack_with_no_layer": -0.088}, "r2SCAN": {"vacuum_step_hafnia_less_silica_eV": -1.024, "slab_gap_eV": 4.182, "highest_filled_state_shares": {"O": 0.94, "Si": 0.0, "Hf": 0.06, "Sm": 0.0, "Gd": 0.0}, "lowest_empty_state_shares": {"O": 0.15, "Si": 0.0, "Hf": 0.82, "Sm": 0.01, "Gd": 0.01}, "threshold_shift_V": -0.828, "largest_force_left_eV_per_angstrom": 0.062, "dopants": {"Gd": {"effective_coordination_number": 5.11, "oxygen_bond_angstrom": 2.292, "share_of_its_oxygens_on_Si": 0.44, "share_of_its_oxygens_on_Hf": 0.56}, "Sm": {"effective_coordination_number": 4.46, "oxygen_bond_angstrom": 2.279, "share_of_its_oxygens_on_Si": 0.44, "share_of_its_oxygens_on_Hf": 0.56}}, "Si_O_Si_bridges": 42, "oxygens_on_one_Si": 12, "O_O_bonds": 0}, "structure_from_the_learned_potentials": {"cell_angstrom": [10.5, 10.5, 28.0], "elements": "O O O O Si O Si O O O O O Si O O Si Si Si O Si Si O O O Si O Si O O Si O O O Si O O O O O Si Si O O Si O O O O O Si Si O O O O O O Si Si O Si O O O Si Si O O Si O O Si O O Hf Hf O O O O O O O O O Hf Hf O Hf O Hf Hf Hf Hf O O Hf O Hf O O O O O O O O Hf Hf O Hf Hf Hf O O O Hf O O O O O O Hf O Hf O O O O O O Hf Hf O O O Hf O O O O Hf Hf O O Sm Gd O O Gd O O Sm", "tags": "1011000011011110101110010000111011011111000100010111010000001110010100101121121211222112121112222122121112122222112222212112111112122121111222121111111111", "positions_angstrom": [[1.777, 6.592, 10.223], [8.443, 6.073, 7.975], [5.841, 4.212, 11.875], [5.279, 9.61, 11.892], [9.724, 2.888, 8.456], [2.887, 0.908, 8.16], [4.263, 3.494, 7.128], [10.034, 6.24, 5.965], [0.474, 9.856, 10.202], [2.392, 1.021, 13.333], [4.219, 4.968, 6.461], [9.729, 6.584, 10.416], [3.74, 1.675, 9.33], [4.181, 5.218, 13.478], [0.611, 5.041, 12.18], [7.697, 0.242, 5.986], [2.293, 1.893, 12.001], [8.454, 5.959, 6.341], [6.733, 1.182, 12.06], [4.235, 4.443, 12.083], [5.972, 1.551, 16.066], [3.634, 6.554, 8.323], [2.22, 6.694, 6.159], [0.678, 1.975, 11.559], [1.938, 1.7, 7.074], [7.77, 4.581, 5.751], [6.352, 8.117, 6.245], [4.83, 7.526, 6.101], [6.274, 6.976, 11.986], [5.981, 0.246, 10.966], [7.561, 5.237, 10.234], [3.028, 2.708, 6.372], [8.907, 8.708, 9.042], [8.928, 5.57, 9.425], [8.655, 2.882, 7.268], [9.459, 1.75, 9.642], [4.106, 7.777, 10.616], [10.17, 1.818, 18.977], [2.876, 1.296, 10.627], [10.254, 0.811, 10.756], [7.491, 9.409, 8.629], [9.236, 10.458, 5.542], [0.541, 7.594, 8.06], [0.606, 6.39, 11.326], [6.641, 9.567, 5.513], [3.904, 3.24, 8.72], [10.012, 4.357, 9.091], [6.991, 9.843, 10.082], [6.643, 8.289, 7.828], [3.353, 6.522, 9.923], [6.945, 5.41, 11.759], [4.075, 7.873, 13.364], [7.672, 0.173, 7.62], [0.565, 7.729, 12.242], [0.144, 10.117, 7.827], [0.609, 8.67, 5.658], [5.844, 3.1, 6.957], [0.024, 8.908, 8.908], [0.727, 7.261, 6.459], [7.322, 1.73, 5.434], [7.156, 0.962, 13.632], [3.174, 3.237, 12.18], [3.874, 5.231, 10.711], [1.306, 0.767, 5.902], [0.179, 10.134, 6.197], [4.936, 8.019, 11.991], [0.671, 2.4, 7.875], [8.133, 5.203, 12.804], [3.73, 6.478, 6.726], [7.495, 7.1, 5.699], [5.193, 1.098, 9.815], [7.357, 3.101, 6.34], [8.895, 3.596, 17.306], [7.141, 8.887, 17.901], [7.293, 7.209, 22.138], [9.291, 2.036, 16.039], [9.947, 7.234, 16.86], [8.44, 1.959, 22.566], [1.477, 5.253, 17.661], [8.767, 3.71, 20.753], [4.99, 0.456, 16.82], [10.08, 8.916, 18.946], [3.19, 5.455, 22.564], [0.793, 3.706, 20.56], [0.754, 8.958, 22.519], [0.647, 0.087, 18.392], [1.916, 1.482, 15.288], [8.442, 8.957, 22.566], [5.775, 3.984, 18.298], [6.041, 3.711, 20.554], [3.46, 9.571, 17.047], [0.162, 3.718, 18.461], [0.667, 7.195, 18.424], [7.293, 3.709, 22.14], [3.196, 8.962, 22.563], [6.0, 8.96, 22.508], [4.632, 8.961, 21.033], [9.299, 0.224, 11.888], [9.884, 8.959, 21.044], [3.195, 1.959, 22.562], [4.625, 8.05, 16.349], [3.512, 3.709, 20.745], [2.267, 0.775, 17.45], [2.302, 6.495, 15.194], [10.04, 8.717, 14.442], [3.516, 7.21, 20.753], [5.81, 3.062, 16.505], [4.632, 1.961, 21.033], [7.296, 0.208, 22.14], [0.751, 1.96, 22.521], [9.884, 1.96, 21.045], [2.046, 3.708, 22.143], [6.174, 0.052, 18.499], [8.182, 2.133, 14.217], [8.765, 7.212, 20.748], [5.996, 5.46, 22.51], [2.046, 7.209, 22.144], [6.042, 7.208, 20.552], [0.795, 7.212, 20.559], [4.714, 5.536, 18.94], [3.516, 0.212, 20.746], [1.946, 8.686, 18.033], [0.166, 2.063, 14.521], [2.05, 0.208, 22.145], [5.34, 2.006, 18.943], [5.904, 7.086, 17.768], [7.205, 5.449, 18.149], [10.018, 0.257, 16.694], [2.487, 9.888, 15.329], [0.748, 5.463, 22.512], [2.734, 3.277, 15.197], [8.438, 5.462, 22.563], [4.629, 5.458, 21.035], [1.478, 4.678, 15.74], [6.0, 1.962, 22.507], [0.766, 2.85, 16.771], [9.841, 5.54, 18.907], [8.704, 5.671, 16.753], [4.724, 9.156, 18.814], [8.768, 0.209, 20.754], [0.794, 0.208, 20.564], [6.043, 0.208, 20.554], [4.308, 6.465, 14.98], [9.88, 5.462, 21.039], [7.666, 9.953, 14.026], [5.126, 5.57, 16.507], [9.694, 3.728, 13.141], [8.542, 9.023, 16.066], [5.794, 1.263, 14.497], [10.012, 4.802, 15.18], [9.012, 8.766, 12.587], [7.396, 6.997, 16.076], [7.416, 0.985, 16.726], [1.639, 8.349, 14.054]]}, "structure_after_r2SCAN": {"cell_angstrom": [10.5, 10.5, 28.0], "elements": "O O O O Si O Si O O O O O Si O O Si Si Si O Si Si O O O Si O Si O O Si O O O Si O O O O O Si Si O O Si O O O O O Si Si O O O O O O Si Si O Si O O O Si Si O O Si O O Si O O Hf Hf O O O O O O O O O Hf Hf O Hf O Hf Hf Hf Hf O O Hf O Hf O O O O O O O O Hf Hf O Hf Hf Hf O O O Hf O O O O O O Hf O Hf O O O O O O Hf Hf O O O Hf O O O O Hf Hf O O Sm Gd O O Gd O O Sm", "tags": "1011000011011110101110010000111011011111000100010111010000001110010100101121121211222112121112222122121112122222112222212112111112122121111222121111111111", "positions_angstrom": [[1.692, 6.599, 10.17], [8.443, 6.073, 7.975], [5.769, 4.25, 11.824], [5.207, 9.67, 11.815], [9.724, 2.888, 8.456], [2.887, 0.908, 8.16], [4.263, 3.494, 7.128], [10.034, 6.24, 5.965], [0.501, 9.882, 10.167], [2.272, 1.157, 13.333], [4.219, 4.968, 6.461], [9.636, 6.566, 10.394], [3.758, 1.671, 9.308], [4.131, 5.259, 13.456], [0.578, 5.157, 12.204], [7.697, 0.242, 5.986], [2.271, 1.947, 11.955], [8.454, 5.959, 6.341], [6.653, 1.267, 11.922], [4.168, 4.502, 12.056], [5.732, 1.632, 15.894], [3.634, 6.554, 8.323], [2.22, 6.694, 6.159], [0.696, 1.986, 11.413], [1.938, 1.7, 7.074], [7.77, 4.581, 5.751], [6.352, 8.117, 6.245], [4.83, 7.526, 6.101], [6.167, 7.049, 11.796], [5.942, 0.261, 10.872], [7.511, 5.17, 10.192], [3.028, 2.708, 6.372], [8.908, 8.717, 9.055], [8.885, 5.534, 9.409], [8.655, 2.882, 7.268], [9.414, 1.747, 9.612], [3.928, 7.887, 10.593], [9.838, 1.963, 18.798], [3.007, 1.298, 10.676], [10.239, 0.806, 10.71], [7.491, 9.409, 8.629], [9.236, 10.458, 5.542], [0.541, 7.594, 8.06], [0.526, 6.456, 11.28], [6.641, 9.567, 5.513], [3.904, 3.24, 8.72], [10.012, 4.357, 9.091], [6.994, 9.804, 10.096], [6.643, 8.289, 7.828], [3.274, 6.58, 9.899], [6.832, 5.482, 11.675], [4.066, 7.912, 13.338], [7.672, 0.173, 7.62], [0.406, 7.852, 12.086], [0.144, 10.117, 7.827], [0.609, 8.67, 5.658], [5.844, 3.1, 6.957], [0.024, 8.908, 8.908], [0.727, 7.261, 6.459], [7.322, 1.73, 5.434], [6.967, 1.03, 13.514], [3.073, 3.334, 12.103], [3.842, 5.326, 10.701], [1.306, 0.767, 5.902], [0.179, 10.134, 6.197], [4.836, 8.089, 11.927], [0.671, 2.4, 7.875], [8.0, 5.403, 12.758], [3.73, 6.478, 6.726], [7.495, 7.1, 5.699], [5.225, 1.047, 9.641], [7.357, 3.101, 6.34], [8.59, 3.729, 17.152], [6.787, 9.007, 17.831], [6.937, 7.383, 21.955], [9.053, 2.159, 15.922], [9.586, 7.353, 16.722], [8.085, 2.134, 22.383], [1.136, 5.395, 17.532], [8.411, 3.885, 20.57], [4.719, 0.559, 16.64], [9.75, 9.083, 18.769], [2.834, 5.63, 22.381], [0.437, 3.881, 20.378], [0.398, 9.133, 22.336], [0.345, 0.23, 18.245], [1.69, 1.604, 15.244], [8.086, 9.132, 22.384], [5.403, 4.153, 18.06], [5.685, 3.886, 20.371], [3.176, 9.684, 16.962], [-0.175, 3.872, 18.311], [0.312, 7.343, 18.266], [6.937, 3.884, 21.957], [2.84, 9.137, 22.38], [5.644, 9.135, 22.325], [4.276, 9.136, 20.85], [9.273, 0.238, 11.839], [9.528, 9.134, 20.861], [2.839, 2.134, 22.379], [4.294, 8.085, 16.342], [3.156, 3.884, 20.562], [2.008, 0.895, 17.372], [2.126, 6.506, 15.078], [9.729, 8.67, 14.325], [3.161, 7.384, 20.57], [5.638, 3.149, 16.324], [4.276, 2.136, 20.85], [6.94, 0.382, 21.957], [0.395, 2.135, 22.338], [9.528, 2.135, 20.862], [1.69, 3.882, 21.96], [5.866, 0.216, 18.35], [7.971, 2.191, 14.129], [8.409, 7.387, 20.565], [5.64, 5.634, 22.327], [1.69, 7.384, 21.961], [5.687, 7.382, 20.369], [0.439, 7.386, 20.376], [4.387, 5.739, 18.796], [3.16, 0.386, 20.563], [1.604, 8.799, 17.844], [-0.034, 2.178, 14.42], [1.694, 0.383, 21.962], [4.977, 2.17, 18.751], [5.6, 7.214, 17.739], [6.891, 5.56, 18.044], [9.793, 0.386, 16.519], [2.236, 10.02, 15.252], [0.392, 5.638, 22.329], [2.514, 3.387, 15.174], [8.082, 5.636, 22.38], [4.273, 5.633, 20.852], [1.215, 4.768, 15.64], [5.644, 2.136, 22.324], [0.486, 2.968, 16.667], [9.497, 5.698, 18.742], [8.362, 5.782, 16.619], [4.382, 9.365, 18.694], [8.412, 0.384, 20.571], [0.438, 0.383, 20.381], [5.687, 0.383, 20.37], [4.131, 6.52, 14.937], [9.524, 5.637, 20.856], [7.452, 10.019, 13.883], [4.856, 5.563, 16.464], [9.531, 3.775, 12.973], [8.226, 9.137, 15.953], [5.576, 1.328, 14.322], [9.756, 4.897, 15.087], [8.762, 8.746, 12.421], [7.023, 7.098, 15.979], [7.166, 1.046, 16.574], [1.388, 8.41, 14.008]]}, "notes_on_the_results": {"known_limit": "Where our DFT code holds a lanthanide's 4f shell in the core, it uses pslibrary's PAW files with an added f projector. That projector was set by agreement with VASP, so a repeat in VASP isn't wholly independent. "}, "run_times": ["melt and quench of 2 cells with the learned potential PET-MAD, 64 runs (154 atoms): 2,703 to 4,880 s each on 4 vCPUs (AMD EPYC).", "r²SCAN relaxation in VASP, 128 runs (154 atoms): 825 to 3,685 s each on 16 vCPUs (AMD EPYC, Intel Xeon).", "HSE06 single point in VASP, 4 runs (154 atoms): 1,452 to 1,565 s each on 16 vCPUs (AMD EPYC)."]}